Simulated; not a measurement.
{"formula": "TiCrIrGa", "space_group": "F-43m", "property": "Bader charges", "method": {"name": "r²SCAN, with Bader's analysis of the density", "program": "our DFT code", "known_error": "In our tests on over 100 crystals, our DFT code's and VASP's mean charges of an element differed by 0.01 e in the median, and by about 0.3 e at most, in perchlorates, where our DFT code's match a calculation with all the electrons."}, "notes": ["Sites are numbered by element in the order of the structure's list, and are given only where an element's atoms differ by 0.05 e or more.", "A range is over the atoms of one site, which the magnetic order or its distortion makes unlike.", "A Bader charge is not an oxidation state: in a salt it's usually smaller, and in an alloy it also counts how the atoms share the space.", "Our own script averages the atoms' charges, and gives any maximum of the density on a bond between two like atoms of a non-metal or metalloid to those atoms.", "Electrons between the atoms, as in an electride, count as an atom's unless the density has a maximum there.", "The values leave out spin–orbit coupling.", "The remaining notes are on the crystal's structure and ground state.", "r²SCAN puts the magnetic metals Cr, Fe and Co too low in energy beside many of their compounds, so one that has been made can seem unstable, most of all where that element is among its competing phases.", "r²SCAN can give a metal moments that are too large, or that the real one lacks, and can choose the wrong order."], "caution": "The crystal's structure or ground state is in some doubt; see the notes after the results.", "structure": {"cell": {"a": 6.091}, "sites": [["Ti", "4a", 0, 0, 0], ["Cr", "4c", 0.25, 0.25, 0.25], ["Ir", "4d", 0.75, 0.75, 0.75], ["Ga", "4b", 0.5, 0.5, 0.5]], "relaxed_in": "r²SCAN", "starting_structure": "a calculated one from the Open Quantum Materials Database"}, "values": {"mean_charges_e": {"Ti": 1.35, "Cr": 0.43, "Ir": -1.93, "Ga": 0.15}, "charges_of_unlike_sites_e": {"Cr": {"from": 0.34, "to": 0.52}}, "mean_basin_volumes_Å3": {"Ti": 9.4, "Cr": 12.0, "Ir": 22.3, "Ga": 12.8}}, "ground_state": {"method": "r²SCAN", "program": "our DFT code", "energy_above_hull_meV_per_atom": 96, "magnetic_order": "antiferromagnetic", "kind_of_order_is_decided_in_this_method": false}, "notes_on_the_results": {"notes": ["The remaining notes are on the crystal's structure and ground state.", "The magnetic order is undecided, since the lowest states are too close to rank with confidence.", "In its magnetic order, a distortion strains the crystal by up to 0.3% and shifts atoms by up to 0.06 Å, which is averaged out in the structure that is given.", "Spin–orbit coupling takes the ground state's density of states at the Fermi level from 0.61 to 0.31 per eV per atom. So large a change may come from a sharp peak, and is then unreliable."]}, "run_times": {"this_property": ["Our DFT code, r²SCAN single point with Bader charges (16 atoms, 1,024 k-points, spin-polarised): 49 s on 16 vCPUs (AMD EPYC)."]}}